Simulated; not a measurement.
{"formula": "Zr2WO4(PO4)2", "space_group": "Pbcn", "property": "point defect", "of": {"defect": "Cl on O's site", "site": ["O", "8d", 0.1517, 0.0449, 0.9289]}, "method": {"name": "r²SCAN supercell at one k-point, searched from several starting structures in PBEsol, relaxed in VASP, given its energies by single points in our DFT code, corrected for its size, and set against HSE06's band edges", "program": "VASP 6.6.1 for the supercells' structures, with our DFT code for their energies, our DFT code for the band edges and the permittivity, and pydefect 0.10.1 for the correction", "known_error": "Twenty donors' levels were 0.15 eV from measured ones on average, but the seven deeper than 0.1 eV were 0.4 off and the worst 1.4; formation energies were 0.5 eV off for Schottky and Frenkel pairs, nearly all in halides, and a like calculation of neutral oxygen vacancies was 0.8 eV off. All those tests but the oxygen vacancies' had VASP's energies for the supercells, and not our DFT code's. The cells weren't relaxed again in our DFT code, which would usually change the energies only slightly. A capture's relaxation and emission peak are more sensitive to that."}, "notes": ["The remaining notes are on the crystal's structure and ground state.", "In a wide-gap oxide of Ti, V, Nb, Ta, Mo or W, the gap in r²SCAN is typically 0 to 15% below the measured edge of absorption, by our tests."], "caution": "Some of these results are doubtful; see the notes after them.", "structure": {"cell": {"a": 12.385, "b": 9.23, "c": 9.407}, "sites": [["Zr", "8d", 0.1307, 0.226, 0.0479], ["W", "4c", 0, 0.5384, 0.25], ["P", "8d", 0.1433, 0.1169, 0.3947], ["O", "8d", 0.0279, 0.1698, 0.4168], ["O", "8d", 0.0701, 0.3503, 0.8727], ["O", "8d", 0.0939, 0.4263, 0.1602], ["O", "8d", 0.1517, 0.0449, 0.9289], ["O", "8d", 0.1764, 0.1412, 0.239], ["O", "8d", 0.2192, 0.2008, 0.4935]], "relaxed_in": "r²SCAN", "starting_structure": "a calculated one from the Materials Project"}, "values": {"host_band_gap_eV": 5.28, "stable_charges": [1, 0, -1], "transition_levels": [{"charges": "+1/0", "above_valence_band_eV": 3.81, "below_conduction_band_eV": 1.46, "kind": "electron localised at the defect"}, {"charges": "0/-1", "above_valence_band_eV": null, "below_conduction_band_eV": null}], "formation_energy_with_fermi_level_at_valence_band_top_eV": {"+1": -1.51, "0": 2.31, "-1": 6.6}, "formation_energy_with_fermi_level_in_mid_gap_eV": 1.13, "growth_for_these_energies": {"favours_the_defect": "most", "chemical_potentials_from_elements_at_0_K_eV": {"Cl": -1.2, "O": -2.29}, "in_equilibrium_with": ["Cl₂ gas at 1000 K and 1 bar", "solid WO₃ from the Materials Project", "solid W₉O₂₆ (structure by analogy)"]}, "unpaired_electrons": {"+1": 0, "0": 1, "-1": 0}, "capture_of_a_carrier": {"charge_before": 0, "captures": "hole", "zero_phonon_line_eV": 3.81, "relaxation_energy_eV": 1.24, "mean_phonon_energy_meV": 90, "huang_rhys_factor": 13.8, "classical_barrier_to_nonradiative_capture_eV": 1.33, "emission_peak_if_radiative_eV": 2.57, "emission_width_at_300_K_eV": 0.81}}, "ground_state": {"method": "r²SCAN", "program": "our DFT code", "energy_above_hull_meV_per_atom": 5, "magnetic_order": "none"}, "notes_on_the_results": {"notes": ["Charges from +1 to −1 were calculated, in a supercell of 68 atoms whose images lie 9.2 Å apart. There, at one mean-value k-point, away from Γ, VASP relaxed 13 defect structures with PBEsol, and then, with r²SCAN, the best at each charge that the defect held. A relaxation stops, often at its first step in the second functional, once it is predicted to gain under 4 meV more in the first or 8 meV in the second, and that gain is counted. One that runs out of steps may have up to 50 meV left. The size correction (after Kumagai and Oba) uses a static permittivity of 8.0 to 9.4 by axis. Of three sites it is on the one that is lowest at a charge of +1, by 0.16 and 0.35 eV in PBEsol. Its other charges were started only there, and on another site its levels may differ. Of the six sites that O has, only three were calculated.", "Aligned by the mean electrostatic potential, HSE06's valence-band top lies 0.78 eV below r²SCAN's, and its conduction-band bottom 0.36 eV above r²SCAN's, whose gap is 4.14 eV with the supercell's settings. These values leave out spin–orbit coupling, which narrows the ground state's gap by 0.02 eV. Unless it is said below, a deep level stays put while those edges move, so its depth changes by that edge's shift.", "The formation energies and levels are from single points in our DFT code with r²SCAN, at the same k-point, on the structures that VASP relaxed: the perfect cell's and the defect's at charges of +1, 0 and −1, and also as the trapped electron distorts it. The elements' energies are our DFT code's too, as the chemical potentials are. The structures, the spins, the orbitals that decide which states count and the relaxation that follows a capture are VASP's. So are r²SCAN's own gap and band edges above, and the energy by which the perfect crystal traps a carrier, which therefore compares only roughly with the energies here.", "At the level (+1/0) the electron is localised on a single W (one with 4 O neighbours). Its energy is taken from the orbital that it fills, in the distorted cell with that orbital empty, since r²SCAN would spread it out, and moves with the conduction-band bottom from r²SCAN to HSE06. The level (0/−1) isn't settled, since if the localised electron comes out too deep, it comes out too near the conduction band. The crossing (+1/−1) doesn't depend on that, and lies 4.05 eV above the valence-band top.", "At a charge of +1, it has 1 P at 2.08 Å and 1 Zr at 2.70 Å, where O had 1 P at 1.53 Å and 1 Zr at 2.03 Å, and lies 0.9 Å off the site. At a charge of −1, it has 1 Zr at 2.37 Å, where O had 1 P at 1.53 Å and 1 Zr at 2.03 Å (of which 1 P is now 3.36 Å away), and lies 0.7 Å off the site, and one P atom has moved 1.6 Å away from the defect's site. At a charge of 0 the defect has the localised electron. 66% of its orbital is on one W, with 6% on one O nearby. The W's 4 bonds to O, of 1.77 to 1.80 Å, lengthen by 0.05 Å.", "These energies put the crystal 5 meV per atom above its competing phases of other formulas, which is within the functional's error, so it is taken as level with them, which narrows the chemical potentials' range or fixes them.", "At a charge of 0 the defect can capture a hole from the valence-band top, which frees 3.81 eV. The atoms then move, by 2.3 amu^½ Å in mass-weighted distance, and give 1.24 eV to phonons, so the emission peaks at 2.57 eV. Of that relaxation, 0.40 eV is the correction for the cell's size, mostly for the ions' polarisation beyond it. The motion and its forces are only those within the cell. By the forces that set off that motion, the phonons' mean energy is 90 meV, and so the Huang–Rhys factor is 14. That makes the band 0.79 eV wide at half its height in the cold, and 0.81 eV at 300 K. The two states' parabolas cross 1.3 eV up, which is the classical barrier to capture without light. Any error in HSE06's gap passes into these energies. Stiff modes rule the phonons' mean energy, so the Huang–Rhys factor is a lower bound. The hole is taken from its band's edge, though by this method it first traps itself in this crystal, by 0.88 eV, which would lower the zero-phonon line by as much. In our tests in GaN, this method's emission peaks were 0.15 to 0.9 eV too low.", "By this method an electron also traps itself in the perfect crystal, by 0.84 eV, so no more than the rest of its depth binds it to the defect.", "These numbers aren't settled, and are only for information. Counted from the valence-band top, the runs put the level (0/−1) at 4.29 eV.", "Cl₂ and O₂ are taken as no richer than at 1000 K and 1 bar, and all else is at 0 K. With the Fermi level less than 1.51 eV above the valence-band top its energy is below zero, so it would form until it had pushed the Fermi level back. The supercell's shape and volume were held, and the strain around this Cl reaches its images, so the formation energies may be too high or too low.", "The charge 0 is stable by only 0.24 eV, which is within this method's error, so it may not be stable at all. Only the nearest neighbours are listed, so longer bonds may be left out. In such a compound of W, HSE06's gap may be too wide as well as too narrow, and the levels' depths err with it. The edges' error also passes into the formation energies of charged states, and of those with a shallow or localised carrier."]}, "run_times": {"this_property": ["Our DFT code, HSE06 single point with band energies (68 atoms, 4 k-points, bands at 3 k-points): 6.5 min on 32 vCPUs (AMD EPYC).", "Our DFT code, r²SCAN single point with band energies (68 atoms, 24 k-points, bands at 4 k-points): 24 s on 16 vCPUs (AMD EPYC).", "Our DFT code, r²SCAN DFPT Γ-point phonons, permittivity and Born charges with their ground state (68 atoms, 8 k-points, further k-points of its own for the field's response): 4.9 min on 16 vCPUs (AMD EPYC).", "pydefect, finite-size charge corrections, 16 runs: 2 to 3 s each on 4 vCPUs (AMD EPYC), summing to 43 s.", "Our DFT code, r²SCAN single point, 5 runs (68 atoms, 1 k-point): from 53 s (charged cell) to 96 s (spin-polarised) on 4 vCPUs (Intel Xeon), summing to 5.7 min.", "Our DFT code, r²SCAN single point with band energies (68 atoms, 24 k-points, bands at 11 k-points): 1.7 min on 4 vCPUs (Intel Xeon).", "Its runs, timed or not, include those on the perfect crystal, and any on an element, but not those behind its hull of competing phases."]}}